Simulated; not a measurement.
{"formula": "SrYAuSi3", "space_group": "Fmmm", "property": "orbital make-up of the electronic states", "method": {"name": "r²SCAN, with Löwdin's projections of the states", "program": "our DFT code", "known_error": "In our tests on 61 crystals, our DFT code and VASP agreed within 0.05 eV on a centre and 1 point on a share nine times in ten, but another choice of orbitals often changes a share by 10 to 60% of itself, and typically moves a centre by 0.1 eV, or by 0.3 for an early metal's d and 0.7 for a metal's p."}, "notes": ["Our DFT code projects the states on free atoms' orbitals, made orthogonal by Löwdin's method, and our own script averages over energy, so counts and shares are approximate.", "A shell's centre is the mean energy of the middle 80% of its filled states, over all its element's atoms, and its marks are the means around their 10% and 90% points. Its count includes its share of the bonds, so a formally empty shell has one too.", "Energies are from the Fermi level, and states are counted down to −12 eV, or −17 for Y 4d and Si 3p. A shell may have gaps between its marks, so its centre is a mean and needn't be a level. Weight in a distant band can pull a mark far out, and the centre too.", "Densities of states are of both spins, and are converged to about 5%, except beside narrow peaks and in dips. Those at the Fermi level are averaged over about 0.1 eV, so beside a steep edge they take in its tail.", "The rest of the states lies in shells that aren't named, such as most elements' outer s, or in no orbital, as between the atoms. Most metals' empty p shells aren't projected on, so their neighbours' counts and shares take in part of that weight.", "The empty d shell of Sr is projected on for the shares, and not for the counts.", "The d shells of Sr and Y are wide enough to take in part of the neighbours' states, so their weight in the filled states and at the Fermi level can be too high.", "These states are calculated without spin–orbit coupling, which would split Au 5d."], "structure": {"cell": {"a": 8.25, "b": 8.677, "c": 14.389}, "sites": [["Sr", "8f", 0.25, 0.25, 0.25], ["Y", "8h", 0, 0.2409, 0], ["Au", "8i", 0, 0, 0.3355], ["Si", "8i", 0, 0, 0.1609], ["Si", "16n", 0.2468, 0, 0.08]], "relaxed_in": "r²SCAN", "starting_structure": "a calculated one from the Open Quantum Materials Database"}, "values": {"filled_shells": {"Y 4d": {"electrons_per_atom": 2.1, "centre_eV": -2.49, "lower_mark_eV": -8.0, "upper_mark_eV": -0.2}, "Au 5d": {"electrons_per_atom": 9.6, "centre_eV": -5.79, "lower_mark_eV": -7.0, "upper_mark_eV": -4.3}, "Si 3p": {"electrons_per_atom": 3.2, "centre_eV": -3.66, "lower_mark_eV": -7.7, "upper_mark_eV": -1.2}}, "states_at_the_fermi_level_per_eV_per_atom": 0.41, "mean_states_per_eV_per_atom_in_ranges_from_the_fermi_level": {"−1.5 to 0 eV": 0.33, "−0.3 to 0 eV": 0.38, "0 to 0.3 eV": 0.35, "0 to 1.5 eV": 0.36}, "shares_at_the_fermi_level_percent": {"Y 4d": 38, "Sr 4d": 25, "Si 3p": 19, "Au 5d": 3, "the rest": 15}, "states_at_the_fermi_level_per_eV_per_atom_of_its_element": {"Sr 4d": 0.62, "Y 4d": 0.92, "Au 5d": 0.068, "Si 3p": 0.15}}, "ground_state": {"method": "r²SCAN", "program": "our DFT code", "energy_above_hull_meV_per_atom": 34, "magnetic_order": "none"}, "notes_on_the_results": {"notes": ["Within 1.5 eV of the Fermi level the density of states, per eV and atom and averaged over about 0.1 eV, is highest (0.61) at −1.40 eV. It stays above half of that from −1.83 to −0.98 eV, which reaches beyond those 1.5 eV. Within 1.5 eV of the Fermi level it is lowest (0.14) at −0.75 eV."]}, "run_times": {"this_property": ["Our DFT code, r²SCAN single point with density of states, 2 runs (12 atoms, 7×7×7 k-mesh, 12×12×12 k-mesh for the density of states): 37 to 38 s each on 16 vCPUs (AMD EPYC).", "Of these, the runs added for the analysis of the shells (methods run: r²SCAN) used 9.9 vCPU-minutes.", "Of these, the runs added for the analysis of the Fermi level (methods run: r²SCAN) used 10 vCPU-minutes.", "A calculation may also rest on runs that weren't added for it."]}}